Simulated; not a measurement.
{"fragment": "Al", "formula": "Al", "covered_by": "Al*, 24 in the cell, or 14.9 a nm²", "face": "RuAl(100)", "about": "Part of a network of reactions for the thermal atomic layer deposition of RuAl on itself. The slab was cut from the crystal at rev-vdW-DF2's lattice (a = 2.993 Å), and is 8.8 Å thick, with its lowest 57% of atoms held and Al outermost. In rev-vdW-DF2 it had the lowest surface energy of 8 endings of 5 low-index faces that aren't polar, each in its smallest cell, at chemical potentials midway between those of the film's equilibria with its two neighbouring solids. In rev-vdW-DF2's tests of this slab with Cl, CO and an adatom, a finer k-mesh than the energies' moved an energy of adsorption by up to 0.02 eV (0.9%), a wider cell (where the site was the same) by 0.02 eV (0.9%), and more held layers by 0.02 eV (1.2%), where the percentages are of those energies' mean size.", "method": "Plane-wave PAW DFT in our DFT code. rev-vdW-DF2 made the structures and vibrations, from starts that learned potentials proposed, and r²SCAN+rVV10, optB88-vdW and RPBE are single points on those structures. optB88-vdW is close kin to rev-vdW-DF2, so their agreement shows little. RPBE has no dispersion, so it binds large fragments too weakly, to the slab and to each other. A star marks what is adsorbed. Energies are electronic, with no zero-point energy unless they say so. PET-MAD ran with D3 dispersion. The slab is Al72Ru54, with its lowest 72 atoms held, in a cell of 1.61 nm² by 25 Å, with a dipole correction. Its k-mesh is 2×2 shifted for structures and 3×3 for energies, which are extrapolated from a Gaussian smearing of 0.2 eV. Each energy had a search for lower electronic states. rev-vdW-DF2's also tested for a magnet, and the other methods have spin only where it found one. In a bond or a structure the slab's atoms are marked (s) and the layer's (l), and z is from the slab's highest atom under the layer alone. Atoms count as bonded within 1.22 times the sum of their covalent radii plus 0.1 Å, and hollows of different stacking aren't told apart. Wavenumbers are with the slab held still, so by the reduced mass the stretch of a bond to one of its atoms is too low, by up to about half where that atom is much the lighter. The layer is held still too, so the stretch of a heavy atom's bond to one of its light atoms can be several times too low. The layer serves as the surface. Its atoms stay near their places in the lowest arrangement found in which all touch the slab, and none of the slab's moves by over about 1.8 Å. Each energy is taken against that layer alone. Whatever the equation names is added to the whole layer. Whether such a layer would form, or last at a process's temperature, isn't tested here.", "the_layer_alone_in_rev-vdW-DF2": {"copies_by_their_bonds": {"Al to 4 Al and 1 Ru": 12, "Al to 4 Al": 6, "no bond to the slab": 6}, "contacts_of_bonding_length_between_copies": {"Al–Al": 60}}, "known_errors": ["Against 9 binding energies of H, O and small molecules on Ru, Rh and Ir, derived from measurements, the mean absolute error was 0.33 eV (29% of the mean size) in rev-vdW-DF2, 0.49 (43%) in r²SCAN+rVV10, 0.33 (29%) in optB88-vdW and 0.29 (25%) in RPBE. In rev-vdW-DF2, all of them were too strong. RPBE's error is mostly that of NH₃ and two alkanes, which it binds too weakly or not at all. In rev-vdW-DF2, 7 differences between them of over 0.2 eV (0.61 on average) were 25% off, and 100% had the right sign. So rev-vdW-DF2 missed our pass mark (0.2 eV and 25%, with differences under 50% off and 85% right in sign). Trends between faces are barely tested. No measured case had a halogen, a precursor or a large ligand, or was on Mo or a compound.", "That check is of clean faces. Among spectators only two values were checked, water's binding among O on Ru and CO's barrier to burning among O on Rh (with 0.44 of a layer, against the measured 0.5), and the mean absolute error was 0.18 eV (20% of the mean size) in rev-vdW-DF2, 0.33 (37%) in r²SCAN+rVV10, 0.18 (21%) in optB88-vdW and 0.27 (30%) in RPBE. These are too few for a pass.", "A lower arrangement may exist. A fragment that is no step's reactant has seldom had such a start.", "Of 161 random states and tops on covered faces, a search twice as long from another seed found one lower by over 0.1 eV for 29 (18%), by 1.12 eV at most, and only a higher one for 25. It found one for 1 of the 2 that had none.", "In 14 random cases with no spin in the narrower cells, VASP's r²SCAN+rVV10 gave the saddles' heights over their two ends within 0.008 eV of this program's on average (1.0% of their mean size), and 0.04 eV at worst."], "search": "The learned potential PET-MAD relaxed 32 starts. Another learned potential relaxed the lowest again, with more starts. DFT relaxed 2 of the proposed structures.", "reaction": "Al(solid) → Al*", "its_energy_eV": {"covered": {"rev-vdW-DF2": -0.02, "r²SCAN+rVV10": -0.01, "optB88-vdW": -0.05, "RPBE": 0.02, "range": "0.07 eV, of values near zero (0.04 eV without RPBE)", "signs": "too near zero to tell"}, "clean": {"rev-vdW-DF2": 0.77, "r²SCAN+rVV10": 1.05, "optB88-vdW": 0.68, "RPBE": 0.73}}, "rise_from_the_clean_face_eV": {"rev-vdW-DF2": -0.79, "r²SCAN+rVV10": -1.06, "optB88-vdW": -0.73, "RPBE": -0.71, "range": "0.35 eV, 43% of their mean size (0.33 eV without RPBE)", "signs": "agree"}, "in_rev-vdW-DF2": {"bonded": "Al to 5 Al", "bonded_on_the_clean_face": "Al to 4 Al", "bonds_to_the_slab_Å": {"Al1–Al(l)": [2.7, 2.7, 2.76, 2.76, 2.8]}, "bader_charge_e": 0.09, "work_function_eV": {"the_layer_alone": 4.27, "with_it": 4.3}, "wavenumbers_cm-1": "177 185 208", "structure_Å": "Al1 0.00 0.00 3.42; Al(l) 2.20 0.02 1.85; Al(l) -2.08 -0.19 1.62; Al(l) 0.19 2.08 1.62; Al(l) -0.02 -2.20 1.85; Al(l) -1.98 1.98 3.32"}, "notes": ["Some of the clean face's values are from a cell of another width."], "doubts": ["Some of these results are doubtful; see the notes after them."], "notes_on_the_results": {"doubts": ["The layer itself may not last. In rev-vdW-DF2 a structure of it in which a copy rose out of contact with the slab lay 0.27 eV lower, and was set aside."]}, "run_times": ["a search for a fragment's layers with the learned potential PET-MAD (162 atoms): 1,801 s on 16 vCPUs (AMD EPYC).", "anneals by molecular dynamics, and relaxations with a learned potential, and not DFT (150 atoms): 136 s on one shared H100.", "relaxations with a learned potential, and not DFT, 2 runs (150 to 151 atoms): 1 to 4 s each on one shared H100.", "rev-vdW-DF2 relaxation of a slab in our DFT code, 6 runs (150 to 151 atoms): 68 to 233 s each on 16 vCPUs (AMD EPYC, Intel Xeon).", "rev-vdW-DF2 single point on a slab in our DFT code, with a search for lower electronic states, 3 runs (150 to 151 atoms): 43 to 552 s each on 16 vCPUs (AMD EPYC, Intel Xeon).", "a search for a fragment's poses with the learned potential PET-MAD (151 atoms): 84 s on 16 vCPUs (AMD EPYC).", "r²SCAN+rVV10 single point on a slab in our DFT code, with a search for lower electronic states, 2 runs (150 to 151 atoms): 226 to 594 s each on 16 vCPUs (AMD EPYC, Intel Xeon).", "optB88-vdW single point on a slab in our DFT code, with a search for lower electronic states, 2 runs (150 to 151 atoms): 99 to 153 s each on 16 vCPUs (Intel Xeon).", "RPBE single point on a slab in our DFT code, with a search for lower electronic states, 2 runs (150 to 151 atoms): 57 to 80 s each on 16 vCPUs (AMD EPYC, Intel Xeon).", "rev-vdW-DF2 force constants of an adsorbate by finite differences in our DFT code (151 atoms): 522 s on 16 vCPUs (Intel Xeon)."]}